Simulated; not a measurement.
{"formula": "Fe2Ti3Nb(PO4)6", "space_group": "P1", "property": "electric field gradients and quadrupole couplings", "method": {"name": "r²SCAN+U (U = 2.5 eV on Fe and 1.4 eV on Ti)", "program": "dft", "known_error": "In our tests on 74 crystals, none a known magnet or with a U, 83 quadrupole couplings lay typically 10% from the measured ones, but small ones can be far off, and in four salts with nearly degenerate d orbitals Fe's Mössbauer splittings were mostly 1.6 to 3 times too large."}, "notes": ["The gradients are for atoms at rest. Vzz is the tensor's principal value of largest size. A coupling is the size of eQVzz/h, for the isotope's tabulated quadrupole moment Q (Stone, IAEA, INDC(NDS)-0833, 2021). A site's number counts its element's sites in the structure's order.", "The gradients are those of the magnetic state, whose order, uneven filling of the orbitals or slight distortion can give a site a gradient or an asymmetry that the structure's symmetry forbids. Where it makes a site's atoms differ, the largest is given. An NQR line leaves out the hyperfine field of that order, which would split it.", "The remaining notes are on the crystal's structure and ground state.", "r²SCAN+U can choose the wrong magnetic order, or give one to a crystal that really has none.", "With a U, an order of the d orbitals can distort a crystal far more than it really does."], "caution": "The crystal's structure or ground state is in some doubt; see the notes after the results.", "values": {"sites": {"Fe1": {"Vzz_1e21_V_per_m2": 18.5, "asymmetry": 0.02}, "Fe2": {"Vzz_1e21_V_per_m2": 16.7, "asymmetry": 0.13}, "Ti1": {"Vzz_1e21_V_per_m2": -8.8, "asymmetry": 0.06, "isotope": "49Ti", "quadrupole_coupling_size_MHz": 52.5, "highest_NQR_line_MHz": 11.3}, "Ti2": {"Vzz_1e21_V_per_m2": 0.7, "asymmetry": 0.54, "isotope": "49Ti", "quadrupole_coupling_size_MHz": 4.18, "highest_NQR_line_MHz": 0.869}, "Ti3": {"Vzz_1e21_V_per_m2": -8.21, "asymmetry": 0.03, "isotope": "49Ti", "quadrupole_coupling_size_MHz": 49.0, "highest_NQR_line_MHz": 10.5}, "Nb": {"Vzz_1e21_V_per_m2": -10.7, "asymmetry": 0.1, "Vzz_axis": "at 59° to its shortest bond (to O)", "isotope": "93Nb", "quadrupole_coupling_size_MHz": 83.1, "highest_NQR_line_MHz": 13.8}, "P1": {"Vzz_1e21_V_per_m2": -2.43, "asymmetry": 0.27}, "P2": {"Vzz_1e21_V_per_m2": -2.21, "asymmetry": 0.47}, "P3": {"Vzz_1e21_V_per_m2": -2.3, "asymmetry": 0.13}, "P4": {"Vzz_1e21_V_per_m2": -2.0, "asymmetry": 0.69}, "P5": {"Vzz_1e21_V_per_m2": -2.5, "asymmetry": 0.2}, "P6": {"Vzz_1e21_V_per_m2": -2.12, "asymmetry": 0.55}, "O1": {"Vzz_1e21_V_per_m2": 9.34, "asymmetry": 0.04, "isotope": "17O", "quadrupole_coupling_size_MHz": 5.78, "highest_NQR_line_MHz": 1.73}, "O2": {"Vzz_1e21_V_per_m2": 9.39, "asymmetry": 0.48, "isotope": "17O", "quadrupole_coupling_size_MHz": 5.81, "highest_NQR_line_MHz": 1.67}, "O3": {"Vzz_1e21_V_per_m2": 9.69, "asymmetry": 0.45, "isotope": "17O", "quadrupole_coupling_size_MHz": 6.0, "highest_NQR_line_MHz": 1.73}, "O4": {"Vzz_1e21_V_per_m2": 9.48, "asymmetry": 0.18, "isotope": "17O", "quadrupole_coupling_size_MHz": 5.87, "highest_NQR_line_MHz": 1.75}, "O5": {"Vzz_1e21_V_per_m2": 9.53, "asymmetry": 0.04, "isotope": "17O", "quadrupole_coupling_size_MHz": 5.9, "highest_NQR_line_MHz": 1.77}, "O6": {"Vzz_1e21_V_per_m2": 9.61, "asymmetry": 0.44, "isotope": "17O", "quadrupole_coupling_size_MHz": 5.95, "highest_NQR_line_MHz": 1.72}, "O7": {"Vzz_1e21_V_per_m2": 9.52, "asymmetry": 0.5, "isotope": "17O", "quadrupole_coupling_size_MHz": 5.9, "highest_NQR_line_MHz": 1.69}, "O8": {"Vzz_1e21_V_per_m2": 9.52, "asymmetry": 0.2, "isotope": "17O", "quadrupole_coupling_size_MHz": 5.89, "highest_NQR_line_MHz": 1.75}, "O9": {"Vzz_1e21_V_per_m2": 9.55, "asymmetry": 0.02, "isotope": "17O", "quadrupole_coupling_size_MHz": 5.91, "highest_NQR_line_MHz": 1.77}, "O10": {"Vzz_1e21_V_per_m2": 9.54, "asymmetry": 0.62, "isotope": "17O", "quadrupole_coupling_size_MHz": 5.9, "highest_NQR_line_MHz": 1.66}, "O11": {"Vzz_1e21_V_per_m2": 9.62, "asymmetry": 0.43, "isotope": "17O", "quadrupole_coupling_size_MHz": 5.95, "highest_NQR_line_MHz": 1.73}, "O12": {"Vzz_1e21_V_per_m2": 9.52, "asymmetry": 0.19, "isotope": "17O", "quadrupole_coupling_size_MHz": 5.89, "highest_NQR_line_MHz": 1.75}, "O13": {"Vzz_1e21_V_per_m2": 9.72, "asymmetry": 0.03, "isotope": "17O", "quadrupole_coupling_size_MHz": 6.02, "highest_NQR_line_MHz": 1.8}, "O14": {"Vzz_1e21_V_per_m2": 9.55, "asymmetry": 0.58, "isotope": "17O", "quadrupole_coupling_size_MHz": 5.91, "highest_NQR_line_MHz": 1.68}, "O15": {"Vzz_1e21_V_per_m2": 9.6, "asymmetry": 0.42, "isotope": "17O", "quadrupole_coupling_size_MHz": 5.94, "highest_NQR_line_MHz": 1.73}, "O16": {"Vzz_1e21_V_per_m2": 9.4, "asymmetry": 0.01, "isotope": "17O", "quadrupole_coupling_size_MHz": 5.82, "highest_NQR_line_MHz": 1.75}, "O17": {"Vzz_1e21_V_per_m2": 9.69, "asymmetry": 0.03, "isotope": "17O", "quadrupole_coupling_size_MHz": 6.0, "highest_NQR_line_MHz": 1.8}, "O18": {"Vzz_1e21_V_per_m2": 9.8, "asymmetry": 0.47, "isotope": "17O", "quadrupole_coupling_size_MHz": 6.07, "highest_NQR_line_MHz": 1.75}, "O19": {"Vzz_1e21_V_per_m2": 9.53, "asymmetry": 0.64, "isotope": "17O", "quadrupole_coupling_size_MHz": 5.9, "highest_NQR_line_MHz": 1.66}, "O20": {"Vzz_1e21_V_per_m2": 9.38, "asymmetry": 0.03, "isotope": "17O", "quadrupole_coupling_size_MHz": 5.8, "highest_NQR_line_MHz": 1.74}, "O21": {"Vzz_1e21_V_per_m2": 9.67, "asymmetry": 0.02, "isotope": "17O", "quadrupole_coupling_size_MHz": 5.99, "highest_NQR_line_MHz": 1.8}, "O22": {"Vzz_1e21_V_per_m2": 9.43, "asymmetry": 0.49, "isotope": "17O", "quadrupole_coupling_size_MHz": 5.84, "highest_NQR_line_MHz": 1.68}, "O23": {"Vzz_1e21_V_per_m2": 9.67, "asymmetry": 0.45, "isotope": "17O", "quadrupole_coupling_size_MHz": 5.99, "highest_NQR_line_MHz": 1.73}, "O24": {"Vzz_1e21_V_per_m2": 9.49, "asymmetry": 0.04, "isotope": "17O", "quadrupole_coupling_size_MHz": 5.88, "highest_NQR_line_MHz": 1.76}}}, "structure": {"cell": {"a": 8.492, "b": 8.541, "c": 8.563, "alpha": 61.2, "beta": 61.34, "gamma": 61.36}, "sites": [["Fe", "1a", 0, 0, 0], ["Fe", "1a", 0.4993, 0.4986, 0.4956], ["Ti", "1a", 0.1428, 0.1442, 0.1428], ["Ti", "1a", 0.6448, 0.6446, 0.6452], ["Ti", "1a", 0.8611, 0.8579, 0.8581], ["Nb", "1a", 0.3588, 0.3579, 0.3567], ["P", "1a", 0.0407, 0.4583, 0.7557], ["P", "1a", 0.2543, 0.9486, 0.5434], ["P", "1a", 0.456, 0.7578, 0.036], ["P", "1a", 0.5481, 0.2522, 0.9506], ["P", "1a", 0.7574, 0.0387, 0.4582], ["P", "1a", 0.9481, 0.5441, 0.2534], ["O", "1a", 0.0088, 0.6122, 0.817], ["O", "1a", 0.0505, 0.2661, 0.9108], ["O", "1a", 0.0979, 0.9395, 0.7356], ["O", "1a", 0.1073, 0.4983, 0.3234], ["O", "1a", 0.1933, 0.986, 0.3862], ["O", "1a", 0.2351, 0.4391, 0.5934], ["O", "1a", 0.2617, 0.9127, 0.0467], ["O", "1a", 0.3247, 0.1072, 0.4976], ["O", "1a", 0.3903, 0.1904, 0.9883], ["O", "1a", 0.416, 0.7561, 0.5624], ["O", "1a", 0.437, 0.5963, 0.2294], ["O", "1a", 0.5028, 0.3214, 0.1088], ["O", "1a", 0.5056, 0.6856, 0.8793], ["O", "1a", 0.5671, 0.4133, 0.7594], ["O", "1a", 0.5952, 0.2331, 0.4389], ["O", "1a", 0.6107, 0.8207, 0.0025], ["O", "1a", 0.6847, 0.8808, 0.5089], ["O", "1a", 0.7417, 0.0945, 0.9429], ["O", "1a", 0.7555, 0.5628, 0.415], ["O", "1a", 0.8197, 0.0063, 0.6119], ["O", "1a", 0.8822, 0.5092, 0.6833], ["O", "1a", 0.9112, 0.0506, 0.2652], ["O", "1a", 0.9409, 0.7356, 0.0958], ["O", "1a", 0.9852, 0.3869, 0.193]], "relaxed_in": "r²SCAN+U (U = 2.5 eV on Fe and 1.4 eV on Ti)", "starting_structure": "a calculated one from the Alexandria database"}, "ground_state": {"method": "r²SCAN+U", "program": "dft", "energy_above_hull_meV_per_atom": 31, "magnetic_order": "antiferromagnetic", "kind_of_order_is_decided_in_this_method": false}, "notes_on_the_results": {"notes": ["By Löwdin's projections, Nb's d orbitals hold 3.09 electrons, and dxy + dx²−y² − (dxz + dyz)/2 − dz² is −0.52, with z along the axis of Vzz. These counts move charge from anions to cations, so they compare only between sites with like neighbours, and to about 0.03 electron. A positive imbalance makes Vzz more positive, but uneven p orbitals, which aren't counted, often outweigh it.", "The remaining notes are on the crystal's structure and ground state.", "The crystal's structure is within 0.1 Å of space group R3.", "The crystal's relaxation began in space group R3 with 36 atoms in the primitive cell, and didn't keep that symmetry.", "The magnetic order is undecided, since the lowest states are too close to rank with confidence.", "The electrons with a U may settle in several states, and this is the lowest that a search found in this cell.", "The crystal has moments on Nb, which has no U, and in our tests on such compounds the gap in r²SCAN+U was typically a third of HSE06's."]}, "run_times": {"this_property": ["r²SCAN+U single point with electric field gradients (72 atoms, 72 k-points, spin-polarised): 31 min on 16 vCPUs (AMD EPYC).", "r²SCAN+U single point (72 atoms, 72 k-points, spin-polarised): 12 min on 32 vCPUs (AMD EPYC).", "Together these used 15 vCPU-hours."]}}